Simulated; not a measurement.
{"material": "amorphous Sb₂₈Te₇₂", "family": "selector and phase-change alloys", "design": {"base": "Te", "second": "Sb", "second_percent": 28, "third": null, "third_percent": 0, "fourth": null, "fourth_percent": 0}, "nominal_atomic_percent": {"Sb": 28.0, "Te": 72.0}, "method": "One cell of this glass, which learned potentials quenched from the melt and DFT then relaxed. One cell's values scatter about the glass's. The melts were cooled under a load, which was chosen to bring six trial glasses near their measured densities. So fast a quench leaves more disorder than a real glass has, and the composition may really crystallise or unmix. The cells were relaxed in r²SCAN+rVV10 at one k-point, without spin, first by VASP and then more tightly by our DFT code, which moved this cell's atoms by up to 1.40 Å. The density, the neighbours, the spectrum and HSE06's levels are our DFT code's, of the cells as it left them. The moduli, the formation energy and any dielectric constant are VASP's, of the cells as VASP had left them. A cell counts as relaxed if no force is over 0.15 eV/Å. A learned potential proposes how the ions follow a strain or a field, and directions in which it slides are pinned. That can leave one cell's modulus a fifth too high. The moduli are Voigt's averages, an upper bound. Neighbours are counted within 0.4 Å of the sum of their covalent radii but not across four-membered rings, and their means are over the atoms. The mean bond length averages each kind of bond's median. The formation energy is from the elements' crystals and molecules, whose runs had their own cutoff and k-meshes, with no correction. The electrons' responses are plain r²SCAN's. The spectrum is our DFT code's, of independent electrons on a 2×2×2 mesh, with the empty bands raised by HSE06's shift. Tauc's line is fitted where α is 100,000 to 400,000 per cm. The index is at 1550 nm, from that spectrum alone. The index leaves out the defects' absorption, below the Tauc gap or under 0.25 eV in r²SCAN. A nearly gapless cell's index can be a fifth from the others'. The gap between a cell's HSE06 levels is left out where its gap at Γ in r²SCAN+rVV10 is under 0.25 eV, as such a cell may have a lower state with spin.", "check_against_measurements": {"summary": "Against measurements on chalcogenide films and glasses, this method's mean error, and its root-mean-square error in a change, were: density 3% low and 4% (32 cases, and 1 with no value); Young's modulus 14% low and 20% (32 cases); index 7% high and 11% (18 cases); dielectric constant κ 4% high and 24% (8 cases, and 2 with no value); Tauc gap 22% low and 29% (27 cases). Over amorphous materials of all sorts, they were 1% high and 2% for 50 bond lengths, and 1% high and 13% for 53 coordination numbers. Between like materials the Tauc gap did no better than predicting no change. There were too few cases to judge dielectric constant κ. No formation energy or thermal conductivity was compared. The check didn't have our DFT code's relaxation, spectra and levels, so the errors with those are untested.", "properties": {"density": {"bar": "met", "least_change_taken_as_resolved": "10%"}, "Young's modulus": {"bar": "missed, with an error in a change of 20%, against a bar of 13% and 44% for predicting no change", "least_change_taken_as_resolved": "22%"}, "refractive index": {"bar": "missed, with an error in a change of 11%, against a bar of 3.5% and 22% for predicting no change", "least_change_taken_as_resolved": "13%"}, "mean bond length": {"bar": "missed, with an error in a change of 2.7% among films, against a bar of 2% and 22% for predicting no change", "least_change_taken_as_resolved": "4%"}, "mean coordination number": {"bar": "missed, with an error in a change of 13% (15% among films), against a bar of 10% and 69% for predicting no change", "least_change_taken_as_resolved": "17%"}}, "failed": {"Tauc gap, between like materials": "an error in a change of 29%, against a bar of 9% and 24% for predicting no change"}}, "atoms_in_the_cell": {"Sb": 28, "Te": 72}, "density_g_per_cm3": 5.836, "youngs_modulus_gpa": null, "mean_coordination": 2.54, "mean_bond_length_angstrom": 2.876, "formation_energy_ev_per_atom": 0.039, "refractive_index": 5.033, "tauc_gap_ev": 0.574, "bulk_modulus_gpa": null, "shear_modulus_gpa": null, "hse06_gap_between_levels_at_gamma_ev": null, "failures": ["It gave no response to a field. As VASP had left it, its gap in r²SCAN is under 0.25 eV, which is too narrow for a finite field."], "structure_from_the_learned_potential": {"cubic_cell_side_angstrom": 15.057, "positions_angstrom": {"Sb": [[10.231, 1.508, 8.215], [13.079, 13.506, 0.017], [3.138, 14.307, 3.229], [4.13, 8.269, 13.318], [3.727, 11.046, 7.566], [13.705, 5.516, 8.488], [9.84, 8.006, 4.346], [12.707, 9.332, 7.785], [5.138, 14.837, 12.845], [10.196, 10.972, 13.273], [10.473, 12.242, 4.137], [14.778, 0.86, 4.573], [10.567, 4.597, 1.344], [7.008, 3.99, 11.102], [0.243, 8.591, 14.024], [12.22, 9.59, 1.382], [3.254, 1.954, 0.421], [1.244, 8.666, 10.191], [7.291, 1.147, 1.608], [9.319, 3.963, 5.436], [2.152, 3.5, 6.793], [7.062, 12.632, 10.552], [14.675, 3.128, 0.901], [8.016, 7.175, 13.584], [6.402, 6.537, 2.535], [7.781, 10.285, 1.257], [11.797, 1.347, 12.224], [10.231, 7.409, 10.575]], "Te": [[13.309, 8.053, 10.267], [11.808, 8.697, 13.601], [2.166, 0.83, 10.833], [9.146, 4.355, 13.728], [14.005, 13.129, 4.699], [13.276, 1.523, 9.77], [1.307, 6.542, 12.234], [4.773, 7.056, 8.061], [3.675, 5.858, 3.401], [1.762, 14.598, 6.123], [2.594, 13.34, 9.941], [0.548, 0.318, 1.961], [12.277, 10.021, 4.433], [14.558, 11.255, 0.881], [11.455, 5.362, 4.161], [7.996, 3.693, 2.584], [10.384, 4.343, 8.224], [0.632, 14.124, 13.716], [3.709, 13.325, 0.5], [9.405, 7.728, 1.507], [14.502, 3.884, 10.885], [6.123, 0.209, 10.192], [6.324, 13.027, 1.525], [2.115, 4.552, 0.468], [3.052, 11.224, 4.298], [6.426, 9.954, 13.431], [14.333, 12.766, 9.072], [9.612, 10.165, 10.619], [7.583, 13.606, 13.61], [4.263, 9.256, 9.824], [1.372, 7.94, 5.976], [4.274, 1.883, 3.038], [13.928, 7.198, 2.058], [1.514, 5.851, 8.404], [9.798, 13.591, 9.4], [7.998, 9.822, 7.612], [0.87, 9.649, 3.718], [0.895, 10.642, 12.179], [4.207, 4.272, 11.562], [0.068, 1.793, 13.451], [5.705, 13.299, 4.318], [4.345, 12.057, 11.768], [8.146, 10.616, 4.131], [13.646, 7.256, 6.033], [7.272, 6.841, 10.775], [4.184, 0.782, 6.631], [6.349, 12.294, 7.711], [6.683, 3.969, 8.275], [12.174, 12.869, 12.483], [10.154, 11.667, 7.275], [11.599, 1.92, 1.421], [5.414, 9.181, 2.361], [0.391, 10.613, 7.666], [10.49, 12.245, 1.23], [4.576, 4.725, 5.775], [4.469, 8.91, 5.855], [0.362, 4.177, 4.565], [2.62, 8.756, 0.574], [13.178, 5.607, 14.914], [9.253, 1.155, 11.037], [9.588, 0.661, 14.878], [5.528, 6.034, 14.4], [12.644, 13.729, 7.048], [11.71, 4.255, 12.3], [10.109, 7.66, 7.679], [7.44, 6.584, 5.253], [10.977, 1.453, 5.125], [13.828, 3.204, 6.657], [7.525, 1.518, 6.994], [3.914, 2.561, 9.257], [8.661, 15.008, 4.577], [5.92, 2.322, 14.369]]}}, "structure_relaxed_by_dft": {"cubic_cell_side_angstrom": 15.304, "positions_angstrom": {"Sb": [[10.457, 1.649, 8.56], [13.361, 13.664, 0.0], [2.743, 13.696, 3.441], [4.006, 8.318, 13.573], [4.236, 11.322, 7.775], [13.807, 5.567, 8.309], [10.093, 7.762, 4.431], [13.257, 9.576, 7.809], [5.087, 0.019, 12.998], [10.261, 11.427, 13.492], [10.39, 12.255, 4.406], [15.123, 1.011, 4.5], [10.711, 4.369, 1.133], [7.232, 4.181, 10.972], [0.233, 8.838, 14.243], [12.645, 9.813, 1.396], [3.284, 1.941, 0.675], [1.42, 9.082, 10.459], [7.243, 0.969, 1.367], [9.617, 3.868, 5.636], [2.067, 3.78, 6.827], [7.193, 13.108, 10.685], [14.619, 3.073, 0.953], [8.002, 7.134, 13.787], [6.814, 6.072, 2.523], [7.486, 10.036, 1.353], [12.112, 1.509, 12.67], [10.68, 7.914, 10.873]], "Te": [[13.706, 8.32, 10.334], [11.108, 8.662, 13.624], [2.112, 1.054, 11.037], [9.277, 4.167, 13.886], [14.179, 13.588, 4.705], [13.362, 1.495, 9.986], [1.532, 6.912, 12.439], [4.859, 7.314, 8.779], [3.06, 5.382, 3.072], [1.655, 14.959, 6.282], [2.562, 13.792, 10.15], [0.75, 0.42, 1.92], [12.388, 10.182, 4.184], [14.951, 11.473, 0.921], [11.693, 5.323, 4.237], [8.514, 3.109, 2.637], [10.453, 4.491, 8.313], [0.405, 14.586, 13.786], [4.055, 13.337, 0.87], [9.184, 7.237, 1.472], [14.443, 3.955, 10.698], [6.101, 0.392, 10.337], [6.474, 12.66, 2.024], [2.071, 4.456, 0.335], [3.908, 11.264, 4.471], [6.734, 9.866, 13.884], [14.592, 13.077, 9.145], [9.435, 10.344, 10.443], [7.305, 13.705, 13.85], [4.531, 9.7, 10.299], [1.659, 8.136, 6.258], [4.171, 2.77, 3.274], [14.118, 7.106, 2.224], [1.351, 5.976, 8.52], [9.994, 14.144, 10.171], [8.626, 10.08, 7.553], [1.485, 10.027, 4.012], [1.001, 10.946, 12.518], [4.494, 4.44, 11.754], [15.19, 2.012, 13.634], [5.11, 15.151, 4.174], [4.357, 12.478, 11.882], [8.175, 10.52, 4.598], [14.233, 7.643, 5.896], [7.64, 6.977, 10.922], [4.247, 0.585, 6.738], [6.772, 12.606, 7.768], [6.493, 4.21, 8.226], [12.581, 12.891, 12.745], [10.75, 12.13, 7.243], [11.934, 1.757, 0.884], [5.391, 8.552, 2.491], [0.592, 10.968, 7.856], [10.696, 12.033, 0.948], [4.321, 5.174, 5.77], [4.926, 8.911, 6.461], [0.418, 4.413, 4.583], [2.51, 8.79, 0.643], [13.359, 5.696, 15.25], [9.462, 1.316, 11.327], [9.275, 0.128, 14.915], [5.373, 5.962, 14.399], [12.966, 14.204, 7.111], [11.828, 4.349, 12.422], [10.605, 7.887, 7.38], [7.695, 6.338, 5.29], [11.196, 1.337, 5.318], [14.005, 3.238, 6.658], [7.656, 1.668, 7.221], [3.829, 2.75, 9.498], [8.823, 15.254, 5.04], [5.968, 2.435, 14.547]]}}, "structure_as_vasp_had_left_it": {"cubic_cell_side_angstrom": 15.271, "positions_angstrom": {"Sb": [[10.327, 1.631, 8.389], [13.246, 13.638, 15.138], [2.98, 14.507, 3.36], [4.081, 8.331, 13.469], [4.074, 11.405, 7.846], [13.766, 5.536, 8.343], [9.898, 7.903, 4.308], [13.252, 9.448, 7.835], [5.229, 15.146, 13.234], [10.184, 11.37, 13.356], [10.398, 12.337, 4.366], [14.908, 0.944, 4.454], [10.755, 4.532, 1.21], [7.291, 3.999, 11.144], [0.235, 8.839, 14.132], [12.467, 9.697, 1.273], [3.206, 1.969, 0.494], [1.497, 8.955, 10.38], [7.205, 1.009, 1.831], [9.435, 3.939, 5.476], [2.081, 3.72, 6.934], [7.243, 13.061, 10.737], [14.679, 3.199, 0.999], [8.058, 7.167, 13.756], [6.448, 6.314, 2.481], [7.588, 10.131, 1.411], [12.086, 1.397, 12.551], [10.658, 7.712, 10.609]], "Te": [[13.725, 8.167, 10.348], [11.121, 8.637, 13.395], [2.125, 1.044, 10.967], [9.261, 4.196, 13.925], [14.164, 13.434, 4.687], [13.349, 1.415, 9.957], [1.655, 6.854, 12.415], [4.832, 7.328, 8.342], [3.547, 5.296, 3.208], [1.731, 15.1, 6.193], [2.712, 13.724, 10.208], [0.504, 0.254, 1.886], [12.269, 10.069, 4.058], [14.761, 11.39, 0.779], [11.545, 5.44, 4.182], [8.31, 3.483, 2.602], [10.46, 4.478, 8.238], [0.376, 14.588, 13.702], [4.005, 13.616, 0.733], [9.221, 7.599, 1.472], [14.455, 3.863, 10.695], [6.193, 0.412, 10.517], [6.335, 12.954, 2.061], [2.196, 4.603, 0.497], [3.207, 11.494, 4.543], [6.841, 9.887, 13.844], [14.796, 12.939, 9.103], [9.375, 10.171, 10.401], [7.605, 13.794, 14.064], [4.545, 9.554, 10.121], [1.547, 8.029, 6.041], [4.042, 2.024, 3.196], [14.219, 7.235, 2.018], [1.365, 5.974, 8.516], [10.019, 14.071, 9.802], [8.616, 9.96, 7.595], [1.27, 9.701, 3.686], [0.991, 10.922, 12.343], [4.549, 4.307, 11.865], [0.028, 2.093, 13.676], [5.474, 13.989, 4.9], [4.533, 12.385, 11.923], [8.124, 10.669, 4.514], [14.066, 7.494, 5.884], [7.645, 6.821, 10.919], [4.385, 0.714, 6.691], [6.753, 12.49, 7.964], [6.598, 4.219, 8.355], [12.469, 12.917, 12.558], [10.805, 12.005, 7.221], [11.943, 1.947, 1.322], [5.277, 8.878, 2.471], [0.657, 10.761, 7.686], [10.571, 12.026, 0.857], [4.459, 4.976, 5.943], [4.687, 9.264, 6.121], [0.394, 4.236, 4.643], [2.54, 8.879, 0.553], [13.351, 5.657, 15.124], [9.481, 1.082, 11.376], [9.336, 0.412, 0.022], [5.397, 5.992, 14.42], [13.05, 14.027, 7.141], [11.777, 4.279, 12.414], [10.555, 7.786, 7.445], [7.471, 6.45, 5.224], [11.034, 1.349, 5.354], [13.857, 3.253, 6.558], [7.522, 1.738, 7.254], [3.89, 2.725, 9.513], [8.696, 15.119, 4.906], [5.964, 2.352, 14.795]]}}, "notes_on_the_results": {"why_null": "Values of hse06_gap_between_levels_at_gamma_ev that aren't known to be sound are left out. Values of youngs_modulus_gpa, bulk_modulus_gpa and shear_modulus_gpa that aren't known to be sound are left out."}, "run_times": ["melt and quench on a learned NEP in LAMMPS, and an anneal on PET-MAD-S 1.6, 6 runs (100 atoms): 712 to 1,167 s each on 4 vCPUs (AMD EPYC, Intel Xeon).", "r²SCAN+rVV10 relaxation in our DFT code, 5 runs (100 atoms): 83 to 278 s each on 8 vCPUs (AMD EPYC, Intel Xeon).", "r²SCAN optical spectrum and HSE06 levels in our DFT code, 5 runs (100 atoms): 151 to 214 s each on 16 vCPUs (AMD EPYC, Intel Xeon)."]}